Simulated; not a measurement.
{"formula": "BiSb2Te3", "space_group": "P-3m1", "property": "orbital make-up of the electronic states", "method": {"name": "r²SCAN+rVV10, with Löwdin's projections of the states", "program": "our DFT code", "known_error": "In our tests on 61 crystals, our DFT code and VASP agreed within 0.05 eV on a centre and 1 point on a share nine times in ten, but another choice of orbitals often changes a share by 10 to 60% of itself, and typically moves a centre by 0.1 eV, or by 0.3 for an early metal's d and 0.7 for a metal's p."}, "notes": ["Our DFT code projects the states on free atoms' orbitals, made orthogonal by Löwdin's method, and our own script averages over energy, so counts and shares are approximate.", "A shell's centre is the mean energy of the middle 80% of its filled states, over all its element's atoms, and its marks are the means around their 10% and 90% points. Its count includes its share of the bonds, so a formally empty shell has one too.", "Energies are from the Fermi level, and states are counted down to −17 eV. A shell may have gaps between its marks, so its centre is a mean and needn't be a level. Weight in a distant band can pull a mark far out, and the centre too.", "Densities of states are of both spins, and are converged to about 5%, except beside narrow peaks and in dips. Those at the Fermi level are averaged over about 0.1 eV, so beside a steep edge they take in its tail.", "The rest of the states lies in shells that aren't named, such as most elements' outer s, or in no orbital, as between the atoms.", "These states are calculated without spin–orbit coupling, which would split Bi 6p, Sb 5p and Te 5p."], "caution": "The crystal's structure or ground state is in some doubt; see the notes after the results.", "values": {"filled_shells": {"Bi 6s": {"electrons_per_atom": 2.0, "centre_eV": -11.55, "lower_mark_eV": -13.7, "upper_mark_eV": -5.5}, "Bi 6p": {"electrons_per_atom": 2.7, "centre_eV": null, "lower_mark_eV": null, "upper_mark_eV": -2.1}, "Sb 5s": {"electrons_per_atom": 1.9, "centre_eV": -9.39, "lower_mark_eV": -12.4, "upper_mark_eV": -3.4}, "Sb 5p": {"electrons_per_atom": 2.9, "centre_eV": -3.76, "lower_mark_eV": null, "upper_mark_eV": -1.5}, "Te 5s": {"electrons_per_atom": 1.9, "centre_eV": -11.65, "lower_mark_eV": -13.2, "upper_mark_eV": -7.7}, "Te 5p": {"electrons_per_atom": 4.3, "centre_eV": -3.17, "lower_mark_eV": -6.2, "upper_mark_eV": -1.4}}, "states_at_the_fermi_level_per_eV_per_atom": 0.021, "mean_states_per_eV_per_atom_in_ranges_from_the_fermi_level": {"−1.5 to 0 eV": 0.31, "−0.3 to 0 eV": 0.037, "0 to 0.3 eV": 0.084, "0 to 1.5 eV": 0.63}, "shares_at_the_fermi_level_percent": {"Sb 5p": 39, "Bi 6p": 28, "Te 5p": 17, "Te 5s": 9, "Sb 5s": 3, "the rest": 3}, "states_at_the_fermi_level_per_eV_per_atom_of_its_element": {"Bi 6s": 0.0, "Bi 6p": 0.035, "Sb 5s": 0.002, "Sb 5p": 0.024, "Te 5s": 0.004, "Te 5p": 0.007}}, "structure": {"cell": {"a": 4.339, "c": 24.488}, "sites": [["Bi", "2d", "1/3", "2/3", 0.2088], ["Sb", "2c", 0, 0, 0.3725], ["Sb", "2d", "1/3", "2/3", 0.9691], ["Te", "2c", 0, 0, 0.1371], ["Te", "2d", "1/3", "2/3", 0.4403], ["Te", "2d", "1/3", "2/3", 0.7073]], "relaxed_in": "r²SCAN+rVV10", "starting_structure": "a calculated one from the Open Quantum Materials Database"}, "ground_state": {"method": "r²SCAN+rVV10", "program": "our DFT code", "energy_above_hull_meV_per_atom": 8, "magnetic_order": "none"}, "notes_on_the_results": {"notes": ["Part of Bi 6p lies far down, among the s bands, which pull its lower mark down to −9.8 eV, and can pull its centre too, which comes out at −4.27 eV, so neither is given as a value.", "Part of Sb 5p lies far down, among the s bands, which pull its lower mark down to −8.7 eV, so that isn't given as a value.", "Within 1.5 eV of the Fermi level the density of states, per eV and atom and averaged over about 0.1 eV, is highest (1.02) at +0.90 eV. Within 1.5 eV of the Fermi level it is lowest (0.020) at −0.05 eV.", "The remaining notes are on the crystal's structure and ground state.", "The ground state's bands, in r²SCAN+rVV10, touch or overlap only slightly, and that functional can close a real gap.", "Spin–orbit coupling takes the ground state's density of states at the Fermi level from 0.02 to 0.04 per eV per atom."]}, "run_times": {"this_property": ["Our DFT code, r²SCAN+rVV10 single point with density of states (12 atoms, 192 k-points, 972-point k-mesh for the density of states): 35 s on 16 vCPUs (AMD EPYC)."]}}